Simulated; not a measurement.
{"formula": "Bi3B6O14", "space_group": "P1", "property": "orbital make-up of the electronic states", "method": {"name": "r²SCAN, with Löwdin's projections of the states", "program": "our DFT code", "known_error": "In our tests on 61 crystals, our DFT code and VASP agreed within 0.05 eV on a centre and 1 point on a share nine times in ten, but another choice of orbitals often changes a share by 10 to 60% of itself, and typically moves a centre by 0.1 eV, or by 0.3 for an early metal's d and 0.7 for a metal's p."}, "notes": ["Our DFT code projects the states on free atoms' orbitals, made orthogonal by Löwdin's method, and our own script averages over energy, so counts and shares are approximate.", "A shell's centre is the mean energy of the middle 80% of its filled states, over all its element's atoms, and its marks are the means around their 10% and 90% points. Its count includes its share of the bonds, so a formally empty shell has one too.", "What a shell has below the lowest energy that is counted, as in the 2s bands of N, O and F, is left out, so its count can be short.", "Energies are from the valence-band top, and states are counted down to −12 eV, or −17 for Bi 6s. A shell may have gaps between its marks, so its centre is a mean and needn't be a level. Weight in a distant band can pull a mark far out, and the centre too.", "The shares of the highest filled and the lowest empty state are means over any states that are degenerate with them. Those within 0.3 eV can differ, since a flatter band nearby can outweigh that state.", "The rest of the states lies in shells that aren't named, such as most elements' outer s, or in no orbital, as between the atoms.", "These states are calculated without spin–orbit coupling, which would split Bi 6p.", "The remaining notes are on the crystal's structure and ground state.", "r²SCAN can choose the wrong magnetic order, or give one to a crystal that really has none."], "caution": "The crystal's structure or ground state is in some doubt; see the notes after the results.", "structure": {"cell": {"a": 6.614, "b": 6.581, "c": 6.58, "alpha": 58.82, "beta": 88.78, "gamma": 87.28}, "sites": [["Bi", "1a", 0, 0, 0], ["Bi", "1a", 0.3073, 0.6042, 0.5942], ["Bi", "1a", 0.5993, 0.3795, 0.1599], ["B", "1a", 0.1477, 0.4408, 0.1757], ["B", "1a", 0.3314, 0.1593, 0.5827], ["B", "1a", 0.4864, 0.0123, 0.987], ["B", "1a", 0.6406, 0.9018, 0.7023], ["B", "1a", 0.8866, 0.6255, 0.6533], ["B", "1a", 0.9901, 0.0493, 0.5062], ["O", "1a", -0.0044, 0.6275, 0.1122], ["O", "1a", 0.1491, 1.0288, 0.6691], ["O", "1a", 0.2896, 0.3986, 0.3735], ["O", "1a", 0.2972, 0.4682, 0.9904], ["O", "1a", 0.3136, 0.9242, 0.1459], ["O", "1a", 0.413, 0.2131, 0.7518], ["O", "1a", 0.4764, 0.0207, 0.5255], ["O", "1a", 0.5781, 0.8329, 0.9397], ["O", "1a", 0.6453, 0.0937, 0.0792], ["O", "1a", 0.6974, 0.6591, 0.7243], ["O", "1a", 0.8062, 0.0605, 0.6219], ["O", "1a", 0.9931, 0.8257, 0.4954], ["O", "1a", 0.9945, 0.4231, 0.7171], ["O", "1a", 1.0236, 0.2306, 0.2608]], "relaxed_in": "r²SCAN", "starting_structure": "a calculated one from the Materials Project"}, "values": {"filled_shells": {"Bi 6s": {"electrons_per_atom": 1.8, "centre_eV": -8.35, "lower_mark_eV": -10.3, "upper_mark_eV": -1.3}, "Bi 6p": {"electrons_per_atom": 1.3, "centre_eV": -4.0, "lower_mark_eV": -6.5, "upper_mark_eV": -1.6}, "B 2p": {"electrons_per_atom": 1.0, "centre_eV": -5.86, "lower_mark_eV": -8.5, "upper_mark_eV": -3.0}, "O 2p": {"electrons_per_atom": 4.9, "centre_eV": -3.48, "lower_mark_eV": -7.8, "upper_mark_eV": -0.8}}, "shares_within_0.3_eV_of_the_valence_band_top_percent": {"O 2p": 87, "Bi 6s": 8, "Bi 6p": 2, "B 2p": 1, "the rest": 2}, "shares_within_0.3_eV_of_the_conduction_band_bottom_percent": {"O 2p": 80, "Bi 6s": 12, "Bi 6p": 3, "B 2p": 1, "the rest": 3}, "shares_of_the_highest_filled_state_percent": {"O 2p": 80, "Bi 6s": 14, "Bi 6p": 3, "B 2p": 1, "the rest": 2}, "shares_of_the_lowest_empty_state_percent": {"O 2p": 83, "Bi 6s": 9, "Bi 6p": 2, "B 2p": 2, "the rest": 3}, "other_spins_edge_below_the_valence_band_top_eV": 0.01, "other_spins_edge_above_the_conduction_band_bottom_eV": 3.62, "top_and_bottom_have_opposite_spins": true}, "ground_state": {"method": "r²SCAN", "program": "our DFT code", "energy_above_hull_meV_per_atom": 76, "magnetic_order": "ferromagnetic", "kind_of_order_is_decided_in_this_method": false}, "notes_on_the_results": {"notes": ["The remaining notes are on the crystal's structure and ground state.", "The crystal's relaxation moved far from the starting structure.", "Another structure of this formula, one from the Materials Project in space group P1 too but with its atoms arranged differently, lies 7 meV per atom below the crystal.", "The magnetic order is undecided, since the lowest states are too close to rank with confidence.", "In r²SCAN, a gap as narrow as this crystal's is often half the real one, or less.", "By the formula's charges, its Bi has a partly filled s shell, so in the real crystal those ions may split into two valences, and have no moments. In our tests the lowest forms of BaBiO₃, SrBiO₃ and BiO₂ had two Bi sites and no moments."]}, "run_times": {"this_property": ["Our DFT code, r²SCAN single point with density of states (23 atoms, 5×5×5 k-mesh, 900-point k-mesh for the density of states, spin-polarised): 5.1 min on 16 vCPUs (AMD EPYC)."]}}